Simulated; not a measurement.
{"formula": "ZrTi2Ni4Sb4", "space_group": "I-42m", "property": "band gap under pressure", "method": {"name": "r²SCAN, from cells of slightly less and more volume with the shape and atoms relaxed, at 0 K", "program": "dft", "known_error": "In our tests of r²SCAN on nine mostly stiff crystals without moments, the gap's dE/d ln V was on average 1.0 eV from the measured one and its dE/dP 7 meV per GPa, though a soft crystal's error per GPa can be many times that."}, "notes": ["The slopes leave out spin–orbit coupling, which can change them."], "caution": "Some of these results are doubtful; see the notes after them.", "structure": {"cell": {"a": 5.954, "c": 11.733}, "sites": [["Zr", "2a", 0, 0, 0], ["Ti", "4d", 0, 0.5, 0.25], ["Ni", "8i", 0.2408, 0.2408, 0.1328], ["Sb", "4c", 0, 0.5, 0], ["Sb", "4e", 0, 0, 0.2635]], "relaxed_in": "r²SCAN", "starting_structure": "a calculated one from the Open Quantum Materials Database"}, "values": {"gap_slope_with_pressure_meV_per_GPa": 3.6, "gap_slope_with_log_volume_eV": -0.44, "least_direct_gap_slope_with_log_volume_eV": -0.6, "hydrostatic_bulk_modulus_GPa": 122}, "ground_state": {"method": "r²SCAN", "program": "dft", "energy_above_hull_meV_per_atom": 11, "band_gap_eV": 0.84, "band_gap_with_spin_orbit_eV": 0.81, "magnetic_order": "none"}, "notes_on_the_results": {"notes": ["With 2% less and more volume (steps of 0.02 in ln V), and the shape and atoms relaxed, the pressure changes by +2.55 and −2.33 GPa, which is a bulk modulus of 122 GPa. Each 1% of volume changes a by 0.32% and c by 0.37%.", "The r²SCAN gap changes by +8 meV when squeezed and by −10 meV when stretched, so dE/d ln V is −0.44 eV and dE/dP is 3.6 meV per GPa.", "The least direct gap changes by +12 meV when squeezed and by −12 meV when stretched, so its dE/d ln V is −0.60 eV and its dE/dP is 4.9 meV per GPa.", "A slope of under 1 eV in the volume is within the method's error, so even its sign is unsure.", "The remaining notes are on the crystal's structure and ground state.", "Without spin–orbit coupling, a narrow gap in r²SCAN of a compound of Sb, Te, Hg or Tl can be too wide as well as too narrow."]}, "run_times": {"this_property": ["r²SCAN relaxation in a fixed cell, 5 runs (11 atoms, 200 k-points): from 13 s (2 steps) to 22 s (4 steps) on 16 vCPUs (AMD EPYC), summing to 81 s.", "r²SCAN single point with band energies, 3 runs (11 atoms, 147 k-points): from 28 s to 30 s (both of those: bands at 39 k-points) on 4 vCPUs (AMD EPYC), summing to 86 s.", "Together these used 27 vCPU-minutes."]}}